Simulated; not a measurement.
{"title": "First ligand exchange, on α-cristobalite SiO₂(101) with 4.9 single silanols per nm²: Sn(OMe)₄ monomer binds at O–H and loses OMe as MeOH", "sort": "first ligand exchange", "process": "Steps of this sort occur in a precursor's half-cycle of atomic layer deposition. These molecules and this surface are one of many combinations that were calculated for comparison, and need not be a working process.", "equation": "O–H* + Sn(OMe)₄ → O–Sn(OMe)₃* + MeOH", "notation": "A star marks what is bound to the surface. OMe is methoxo. Sn(OMe)₄ arrives as a monomer. Such compounds can form dimers or chains, and the energies leave out what it takes to part those.", "surface": "α-cristobalite SiO₂(101) with 4.9 single silanols per nm²", "molecules": ["Sn(OMe)₄, tetramethoxotin", "MeOH, methanol"], "series": [{"series": "on several surfaces: Sn(OMe)₄ monomer binds at X–H and loses OMe as MeOH", "what_changes": "the surface", "here": "α-cristobalite SiO₂(101) with 4.9 single silanols per nm²"}, {"series": "on α-cristobalite SiO₂(101) with 4.9 single silanols per nm²: M(OMe)₄ binds at O–H and loses OMe as MeOH", "what_changes": "the central atom M", "here": "Sn (monomer)"}, {"series": "on α-cristobalite SiO₂(101) with 4.9 single silanols per nm²: SnL₄ binds at O–H and loses L as HL", "what_changes": "the ligand L", "here": "OMe (monomer)"}], "method": {"slab": "The slab was cut from the bulk crystal, with two sheets of tetrahedra. Its lowest layers are held at the bulk's places, and their cut bonds are capped with H. Its top was annealed with the learned potential PET-MAD-S 1.6, and r²SCAN+rVV10 then chose among several forms. The cell has r²SCAN+rVV10's own lattice constants. For this record DFT relaxed all but the 40 held atoms of the slab's 112 (Si₃₂H₁₆O₆₄), in a periodic cell of 12.86 by 12.86 Å at 99° (1.63 nm²) that is 27.5 Å high. Any DFT that went into making the slab beforehand, as for its lattice constants, was done in our DFT code, another plane-wave PAW code.", "dft": "Plane-wave PAW DFT in VASP 6.6.1, with a cutoff of 500 eV, the Γ point alone, Gaussian smearing of 0.01 eV and a dipole correction. Each gas is one molecule in a box, at the same cutoff. The PAW datasets are VASP's C_GW_new, H_GW, O_GW_new, Si and Sn_d, whose projectors are applied in real space on slabs. Structures were converged on r²SCAN+rVV10's own forces, to 0.03 eV/Å unless a doubt says otherwise, by our optimiser, in which a learned potential only chooses the next point. Each energy is then a single point from a fresh start, with its total moment held at a whole number. Where a closed shell on a slab had orbitals that polarise easily, or a narrow gap, a start with opposed moments was tried too, and a triplet if that won, if the gap was narrow or, in r²SCAN+rVV10, if one atom had filled and empty levels close together. A molecule with a small gap was tried at other total moments. Other methods began from r²SCAN+rVV10's moments, and on a slab kept an open shell's total. The lowest state is given, and that search can miss a lower one. The values in HSE06-D3(BJ), rev-vdW-DF2 and RPBE are such single points on r²SCAN+rVV10's structures, and not those methods' own minima or saddles. RPBE has no dispersion term, so can put a state that dispersion binds, as it does a large adsorbed molecule, far too high. Short launches in RPBE start each run, seed its spins, and print the charges of r²SCAN+rVV10's orbitals, which they then hold still. Their energies and forces, of which VASP can warn, aren't used.", "search": "Paths were searched with the potential PET-MAD (PET-MAD-S 1.6, learned from r²SCAN without spin), with D3(BJ) added. From 16 choices of reacting atoms it relaxed 220 poses with the bonds half made, tried to climb from 32 of them to saddles, and drove the bonds from 20 other starts, and found 48 paths, repeats included. The choices were of these sorts: at an OH bonded to one Si, with that group's own hydrogen; at an OH bonded to one Si, with the proton of a neighbour, an OH bonded to one Si; at an OH bonded to one Si, with that group's own hydrogen, from a start that also touches an OH bonded to one Si. A second learned potential made 192 further searches for saddles and relaxed 200 poses of the adsorbed gas. The path that is given began as the second potential's proposal. 10 of the lowest paths were then tried in DFT. The record gives one that runs downhill from the gas if there is one, and otherwise the lowest, preferring those without side reactions. Each saddle has a negative curvature in DFT, and was followed down on both sides. A lower path, or another reaction altogether, may exist. Any barrier between the gas and the path's start wasn't searched for in DFT.", "clusters": "A value “on a cluster” is the slab's in HSE06-D3(BJ), plus the named method's less HSE06-D3(BJ)'s on C4H20O6Si2Sn, which is cut from each structure around the reacting atoms, with H on its 6 cut bonds. A gas is its own cluster. Those runs are PySCF's, all-electron and scalar-relativistic (X2C), with density fitting and no counterpoise correction. The functionals are in x2c-TZVPPall with added diffuse functions, and the VV10 and rVV10 terms are evaluated on densities that were converged without them. Whatever the cluster leaves out, such as most of a molecule's binding by dispersion, stays the hybrid's. As a test of the cut, the change from r²SCAN+rVV10 to HSE06-D3(BJ) in the barrier differs by 0.01 eV between cluster and slab, or 2% of that value. In six other cases, ωB97M-V's values on a cluster lay a mean 0.07 eV (6%) from its values on the whole slab in our DFT code, mostly binding more, and 0.19 eV (25%) for one adsorption.", "zero_point_terms": "They are harmonic, from the vibrations of 15 atoms at and around the reacting bonds, with all the others held. Each is for r²SCAN+rVV10's own states, and needn't suit a method whose value is between others. None is given for a value whose free molecule isn't wholly among those atoms. DFT's are from central differences of 0.03 Å, which soften the turning of an X–H, so that a free H₂'s or HF's reads up to about 200i cm⁻¹. "}, "known_errors": ["This sort of step missed our check against measurements. Against 4 measured apparent activation energies, of silanes with silica's OH and of water with Al–CH₃, with zero-point terms added, r²SCAN+rVV10 was off by 0.27 eV on average (31% of their mean size), and too low in 2. On the same structures the error was 0.26 eV (30%) in HSE06-D3(BJ), 0.28 eV (33%) in rev-vdW-DF2, 0.48 eV (56%) in RPBE. Of 5 differences over 0.3 eV between those cases, r²SCAN+rVV10 had the right sign in 3, and was off by 0.45 eV (55%) on average. One reference was measured in supercritical CO₂, and one is our slope through two measured rates. No barrier of a metal precursor, or on a nitride, was checked. As a rough test of energies, one molecule's ligand exchanges in r²SCAN+rVV10 released this share of a whole cycle's measured heat, which includes the film's condensation: 72% for Al₂O₃. These checks, and any counts of repeated searches, are from calculations in our DFT code, another code. On our DFT code's structures for 81 cases, VASP's barriers and energies differed from that code's by a mean 0.016 eV in r²SCAN+rVV10 (1.4% of their mean size), by 0.009 eV or less in HSE06-D3(BJ) and RPBE (under 1%), and by 0.031 eV in rev-vdW-DF2 (3%). In the 38 quickest of 64 cases that were repeated whole, r²SCAN+rVV10's values differed by a median 0.013 eV (1%). But three of those searches ended with another path or site, and had values up to fourfold, or 1.5 eV, apart.", "In 97 random steps of this kind, searched with one potential, a second search with twice the tries found a path more than 0.1 eV lower, or one with no barrier, in 16, where barriers averaged 0.9 eV. Three slower ones hadn't ended, and neither search can find a mechanism that wasn't among its routes.", "In our DFT code, a finer k-mesh moved barriers and reaction energies by under 0.01 eV on average (under 1%), and by 0.17 eV at most.", "Energies are electronic ones, extrapolated to no smearing, with no zero-point, thermal or entropy terms and no spin–orbit coupling. They hold for this slab and coverage, and the slab's size wasn't varied for this case."], "reacting_bonds": {"site_and_mechanism": "at an OH bonded to one Si, with that group's own hydrogen, from a start that also touches an OH bonded to one Si", "bonds_to_form": ["H109–O115", "Sn113–O105"], "bonds_to_break": ["O105–H109"], "pairs_that_the_search_drew_together": ["Sn113–O98"], "bonds_free_to_break_or_stay": ["Sn113–O115"]}, "outcome": "One saddle was found on the path. The path's largest rise is from the path's end to the products apart.", "values": [{"quantity": "barrier", "definition": "The energy of the saddle less that of the path's start.", "eV": {"r²SCAN+rVV10": 0.4, "HSE06-D3(BJ)": 0.42, "rev-vdW-DF2": 0.36, "RPBE": 0.28, "ωB97M-V on a cluster": 0.5}, "agreement": "The slab's 3 methods with dispersion span 0.06 eV, or 15% of r²SCAN+rVV10's value.", "zero_point_term_to_add_eV": {"r²SCAN+rVV10": -0.09}}, {"quantity": "saddle's energy from the gas", "definition": "The energy of the saddle less that of the reactants apart. It's negative where the saddle lies below the gas's level.", "eV": {"r²SCAN+rVV10": -1.35, "HSE06-D3(BJ)": -1.17, "rev-vdW-DF2": -1.1, "RPBE": 0.35, "ωB97M-V on a cluster": -1.21}, "agreement": "The slab's 3 methods with dispersion agree on the sign, and span 0.25 eV, or 19% of r²SCAN+rVV10's value. RPBE, without dispersion, has the opposite sign to r²SCAN+rVV10."}, {"quantity": "reverse barrier", "definition": "The energy of the saddle less that of the path's end.", "eV": {"r²SCAN+rVV10": 0.49, "HSE06-D3(BJ)": 0.53, "rev-vdW-DF2": 0.44, "RPBE": 0.55, "ωB97M-V on a cluster": 0.63}, "agreement": "The slab's 3 methods with dispersion span 0.09 eV, or 18% of r²SCAN+rVV10's value.", "zero_point_term_to_add_eV": {"r²SCAN+rVV10": -0.12}}, {"quantity": "largest rise", "definition": "Each method's own largest rise from one state to a later one, between the reactants and the products, among the states that it calculated. In r²SCAN+rVV10 it's from the path's end to the products apart.", "eV": {"r²SCAN+rVV10": 0.85, "HSE06-D3(BJ)": 0.69, "rev-vdW-DF2": 0.69, "RPBE": 0.35, "ωB97M-V on a cluster": 0.78}, "agreement": "The slab's 3 methods with dispersion span 0.16 eV, or 19% of r²SCAN+rVV10's value.", "zero_point_term_to_add_eV": {"r²SCAN+rVV10": -0.08}}, {"quantity": "adsorption energy", "definition": "The energy of the path's start less that of the reactants apart. It's negative where the gas binds, before it reacts. Only places near the reacting sites were searched.", "eV": {"r²SCAN+rVV10": -1.75, "HSE06-D3(BJ)": -1.59, "rev-vdW-DF2": -1.46, "RPBE": 0.07, "ωB97M-V on a cluster": -1.71}, "agreement": "The slab's 3 methods with dispersion agree on the sign, and span 0.29 eV, or 17% of r²SCAN+rVV10's value. RPBE, without dispersion, has the opposite sign to r²SCAN+rVV10."}, {"quantity": "reaction energy", "definition": "The energy of the products apart less that of the reactants apart. It's negative where the step releases energy. The surface after was relaxed from this path's end, and may not be in its lowest form.", "eV": {"r²SCAN+rVV10": -0.99, "HSE06-D3(BJ)": -1.02, "rev-vdW-DF2": -0.85, "RPBE": -0.16, "ωB97M-V on a cluster": -1.06}, "agreement": "The slab's 3 methods with dispersion agree on the sign, and span 0.17 eV, or 17% of r²SCAN+rVV10's value. RPBE, without dispersion, has the same sign as r²SCAN+rVV10."}, {"quantity": "reaction energy to the lowest product found", "definition": "The same equation's energy, to the lowest product of a separate search over sites and conformers, which a learned potential proposed and DFT relaxed. No path to that product was calculated. This case's series take this value. Its route or site, before it relaxed: at an OH bonded to one Si, with the proton of a neighbour, an OH bonded to one Si. In it O98 is bonded to Si74 and Sn113; H102 is bonded to O105; O105 is bonded to H102, Si81 and Sn113; Sn113 is bonded to O98, O130, O115, O125 and O105.", "eV": {"r²SCAN+rVV10": -1.22, "HSE06-D3(BJ)": -1.2, "rev-vdW-DF2": -1.02, "RPBE": -0.16}, "agreement": "The slab's 3 methods with dispersion agree on the sign, and span 0.20 eV, or 16% of r²SCAN+rVV10's value. RPBE, without dispersion, has the same sign as r²SCAN+rVV10."}, {"quantity": "reaction energy before anything leaves", "definition": "The energy of the path's end less that of the reactants apart.", "eV": {"r²SCAN+rVV10": -1.84, "HSE06-D3(BJ)": -1.7, "rev-vdW-DF2": -1.54, "RPBE": -0.2, "ωB97M-V on a cluster": -1.85}, "agreement": "The slab's 3 methods with dispersion agree on the sign, and span 0.30 eV, or 16% of r²SCAN+rVV10's value. RPBE, without dispersion, has the same sign as r²SCAN+rVV10."}, {"quantity": "desorption energy of what leaves", "definition": "The energy of the products apart less that of the path's end. It includes the surface's relaxation afterwards, and no barrier to it was searched for.", "eV": {"r²SCAN+rVV10": 0.85, "HSE06-D3(BJ)": 0.69, "rev-vdW-DF2": 0.69, "RPBE": 0.04, "ωB97M-V on a cluster": 0.78}, "agreement": "The slab's 3 methods with dispersion agree on the sign, and span 0.16 eV, or 19% of r²SCAN+rVV10's value. RPBE, without dispersion, has the same sign as r²SCAN+rVV10.", "zero_point_term_to_add_eV": {"r²SCAN+rVV10": -0.08}}], "rate_constants": {"about": "log₁₀ of rates in s⁻¹ over one saddle at one site, by harmonic transition-state theory. Each takes its method's energies, and r²SCAN+rVV10's quantum vibrations of the atoms that the zero-point terms cover, with those under 50 cm⁻¹ raised to that. The spread is that of the methods with dispersion. It isn't the whole error, since tunnelling, other paths, anharmonic motion and the other atoms' entropy are left out. None is given where a barrier is too low for the theory, or from a molecule that the method binds by under 3kT. They haven't been checked against measurements, and aren't rates of growth or etching.", "tables": [{"of": "From the path's start over the saddle. The molecule can desorb instead, so this doesn't rank gases by how readily they react. The products lie above this saddle, so the whole step can be far slower.", "rates": [{"celsius": 100, "log10_per_second": {"r²SCAN+rVV10": 8.2, "HSE06-D3(BJ)": 7.9, "rev-vdW-DF2": 8.7, "RPBE": null, "ωB97M-V on a cluster": 6.8}, "spread_in_decades": 1.9}, {"celsius": 200, "log10_per_second": {"r²SCAN+rVV10": 9.1, "HSE06-D3(BJ)": 8.8, "rev-vdW-DF2": 9.5, "RPBE": null, "ωB97M-V on a cluster": 8.0}, "spread_in_decades": 1.5}, {"celsius": 300, "log10_per_second": {"r²SCAN+rVV10": 9.6, "HSE06-D3(BJ)": 9.4, "rev-vdW-DF2": 10.0, "RPBE": null, "ωB97M-V on a cluster": 8.7}, "spread_in_decades": 1.3}, {"celsius": 400, "log10_per_second": {"r²SCAN+rVV10": 10.0, "HSE06-D3(BJ)": 9.9, "rev-vdW-DF2": 10.3, "RPBE": null, "ωB97M-V on a cluster": 9.3}, "spread_in_decades": 1.0}]}, {"of": "Backwards from the path's end over the saddle. The molecule can desorb instead, so this doesn't rank gases by how readily they react.", "rates": [{"celsius": 100, "log10_per_second": {"r²SCAN+rVV10": 7.1, "HSE06-D3(BJ)": 6.5, "rev-vdW-DF2": 7.8, "RPBE": null, "ωB97M-V on a cluster": 5.2}, "spread_in_decades": 2.6}, {"celsius": 200, "log10_per_second": {"r²SCAN+rVV10": 8.2, "HSE06-D3(BJ)": 7.7, "rev-vdW-DF2": 8.7, "RPBE": null, "ωB97M-V on a cluster": 6.6}, "spread_in_decades": 2.1}, {"celsius": 300, "log10_per_second": {"r²SCAN+rVV10": 8.8, "HSE06-D3(BJ)": 8.4, "rev-vdW-DF2": 9.3, "RPBE": null, "ωB97M-V on a cluster": 7.6}, "spread_in_decades": 1.7}, {"celsius": 400, "log10_per_second": {"r²SCAN+rVV10": 9.3, "HSE06-D3(BJ)": 9.0, "rev-vdW-DF2": 9.7, "RPBE": null, "ωB97M-V on a cluster": 8.3}, "spread_in_decades": 1.4}]}]}, "notes": ["HSE06-D3(BJ)'s exact exchange is on VASP's coarser grid (PRECFOCK = Fast). "], "states": {"about": "All of these are r²SCAN+rVV10's, unless a key names another method. An atom's number is its place in the cell, and a bonded neighbour is any atom within about 1.3 times the sum of the covalent radii, which at a saddle can be a mere contact. Energies count from the surface before the step, with any arriving gas far away. An imaginary wavenumber is from DFT's curvature along a direction that the optimiser's model gave, so its size is roughly a lower limit. Stiff vibrations are the harmonic ones above 1300 cm⁻¹, of the atoms around the reacting bonds alone. A slab's gap and edges are those of the whole thin slab at its k-points, surface states and underside included, so they aren't the material's own. Where a molecule has no bound empty level, its LUMO is a state of its box. The dipole is the whole cell's, and is positive where its positive end is on top. Bader's charges are from VASP's smooth valence density, in basins that critic2 found, and in tests lay up to 0.23 e from those of our DFT code (about 6% of Si's, and 10% of H's). ", "in_order": [{"state": "the surface before the step", "is": "a minimum", "lengths_Å": {"O105–H109": 0.96}, "stiff_vibrations_per_cm": [3706, 3773], "bonded_neighbours_Å": {"O98": "H102 0.97, Si74 1.63", "O105": "H109 0.96, Si81 1.63", "H109": "O105 0.96"}, "bader_charges_e": {"O98": -1.5, "O105": -1.49, "H109": 0.69}, "gap_eV": {"r²SCAN+rVV10": 6.71, "HSE06-D3(BJ)": 7.75}, "band_edges_from_the_vacuum_eV": {"r²SCAN+rVV10": {"highest_filled": -8.31, "lowest_empty": -1.6}, "HSE06-D3(BJ)": {"highest_filled": -9.2, "lowest_empty": -1.44}}, "dipole_e_Å": -0.1}, {"state": "the arriving gas", "is": "a molecule of SnC₄H₁₂O₄", "lengths_Å": {"Sn113–O115": 1.96}, "stiff_vibrations_per_cm": [1467, 1487, 1494, 2987, 3051, 3082], "bonded_neighbours_Å": {"Sn113": "O115 1.96, O125 1.96, O130 1.96, O120 1.96", "O115": "C114 1.43, Sn113 1.96"}, "bader_charges_e": {"Sn113": 2.38, "O115": -1.16}, "homo_lumo_gap_eV": {"r²SCAN+rVV10": 4.44, "HSE06-D3(BJ)": 5.65}}, {"state": "the path's start", "is": "a minimum", "energy_eV": -1.75, "lengths_Å": {"H109–O115": 2.54, "Sn113–O105": 2.36, "O105–H109": 0.97, "Sn113–O98": 2.4, "Sn113–O115": 2.01}, "stiff_vibrations_per_cm": [1469, 1476, 1484, 2997, 3072, 3080, 3258, 3694], "bonded_neighbours_Å": {"O98": "H102 0.99, Si74 1.64, Sn113 2.40", "O105": "H109 0.97, Si81 1.67, Sn113 2.36", "H109": "O105 0.97", "Sn113": "O130 1.97, O120 2.00, O125 2.01, O115 2.01, O105 2.36, O98 2.40", "O115": "C114 1.43, Sn113 2.01"}, "bader_charges_e": {"O98": -1.48, "O105": -1.46, "H109": 0.69, "Sn113": 2.5, "O115": -1.18, "sum over the atoms from the gas": 0.02}, "gap_eV": {"r²SCAN+rVV10": 4.35, "HSE06-D3(BJ)": 5.54}, "dipole_e_Å": -0.01}, {"state": "the saddle", "is": "a saddle", "energy_eV": -1.35, "lengths_Å": {"H109–O115": 1.26, "Sn113–O105": 2.17, "O105–H109": 1.18, "Sn113–O98": 2.47, "Sn113–O115": 2.13}, "angles_deg": {"O105–H109–O115": 141, "Sn113–O115–H109": 77, "H109–O105–Sn113": 77, "O115–Sn113–O105": 65}, "imaginary_wavenumber_per_cm": 799, "stiff_vibrations_per_cm": [1467, 1480, 1497, 1798, 3028, 3117, 3121, 3379], "bonded_neighbours_Å": {"O98": "H102 0.98, Si74 1.65, Sn113 2.47", "O105": "H109 1.18, Si81 1.64, Sn113 2.17", "H109": "O105 1.18", "Sn113": "O130 1.97, O120 1.99, O125 1.99, O115 2.13, O105 2.17, O98 2.47", "O115": "C114 1.45, Sn113 2.13"}, "bader_charges_e": {"O98": -1.52, "O105": -1.47, "H109": 0.65, "Sn113": 2.5, "O115": -1.2}, "gap_eV": {"r²SCAN+rVV10": 4.27, "HSE06-D3(BJ)": 5.45}, "dipole_e_Å": 0.22}, {"state": "the path's end", "is": "a minimum", "energy_eV": -1.84, "lengths_Å": {"H109–O115": 0.97, "Sn113–O105": 1.99, "O105–H109": 2.27, "Sn113–O98": 2.6, "Sn113–O115": 2.26}, "bonded_neighbours_Å": {"O98": "H102 0.98, Si74 1.64", "O105": "Si81 1.61, Sn113 1.99", "H109": "O115 0.97", "Sn113": "O130 1.98, O105 1.99, O125 2.00, O120 2.00, O115 2.26", "O115": "H109 0.97, C114 1.45, Sn113 2.26"}, "bader_charges_e": {"O98": -1.5, "O105": -1.46, "H109": 0.68, "Sn113": 2.51, "O115": -1.22}, "gap_eV": {"r²SCAN+rVV10": 4.38, "HSE06-D3(BJ)": 5.58}, "dipole_e_Å": 0.4}, {"state": "the surface after the step", "is": "a minimum", "lengths_Å": {"Sn113–O105": 1.97, "Sn113–O98": 2.64}, "stiff_vibrations_per_cm": [3478], "bonded_neighbours_Å": {"O98": "H102 0.98, Si74 1.65", "O105": "Si81 1.62, Sn113 1.97", "Sn113": "O130 1.96, O125 1.97, O105 1.97, O120 1.97"}, "bader_charges_e": {"O98": -1.47, "O105": -1.45, "Sn113": 2.44}, "gap_eV": {"r²SCAN+rVV10": 4.02, "HSE06-D3(BJ)": 5.24}, "band_edges_from_the_vacuum_eV": {"r²SCAN+rVV10": {"highest_filled": -6.86, "lowest_empty": -2.84}, "HSE06-D3(BJ)": {"highest_filled": -7.74, "lowest_empty": -2.5}}, "dipole_e_Å": 0.25}, {"state": "the leaving gas", "is": "a molecule of CH₄O", "lengths_Å": {"H109–O115": 0.96}, "stiff_vibrations_per_cm": [1368, 1466, 1488, 1501, 2982, 3037, 3104, 3794], "bonded_neighbours_Å": {"H109": "O115 0.96", "O115": "H109 0.96, C114 1.42"}, "bader_charges_e": {"H109": 0.61, "O115": -1.17}, "homo_lumo_gap_eV": {"r²SCAN+rVV10": 6.38, "HSE06-D3(BJ)": 7.04}}]}, "structures": {"about": "Positions in Å of the reacting groups and the atoms that hold them, with the vacuum along +z. The slab is periodic in its plane, so two bonded atoms may be printed a cell apart. The minima and saddles are r²SCAN+rVV10's.", "the path's start": "Si74 1.21 10.58 12.34; Si81 5.09 12.27 12.71; O98 1.40 11.26 13.82; H102 0.76 11.15 14.57; O105 4.84 11.55 14.20; H109 5.39 10.76 14.35; Sn113 2.98 11.37 15.63; C114 2.44 8.47 15.58; O115 3.35 9.46 15.10; H116 2.86 7.49 15.33; H117 1.46 8.56 15.10; H118 2.30 8.53 16.66; C119 3.84 14.23 15.56; O120 2.78 13.32 15.26; H121 4.48 14.40 14.68; H122 4.46 13.86 16.38; H123 3.40 15.19 15.84; C124 0.65 11.84 17.41; O125 1.10 11.10 16.29; H126 0.77 12.92 17.27; H127 -0.41 11.62 17.55; H128 1.19 11.54 18.32; C129 5.33 10.81 17.34; O130 4.09 11.50 17.24; H131 6.14 11.36 16.85; H132 5.28 9.80 16.91; H133 5.58 10.71 18.40", "the saddle": "Si74 1.31 10.57 12.42; Si81 5.11 12.32 12.78; O98 1.60 11.18 13.92; H102 1.05 10.93 14.70; O105 4.82 11.72 14.27; H109 4.78 10.62 14.68; Sn113 3.20 11.78 15.71; C114 4.48 9.09 16.50; O115 4.03 9.85 15.36; H116 5.49 8.73 16.32; H117 3.81 8.24 16.63; H118 4.46 9.71 17.40; C119 3.70 14.67 15.57; O120 2.72 13.66 15.29; H121 4.56 14.60 14.89; H122 4.05 14.60 16.60; H123 3.23 15.64 15.41; C124 0.84 11.87 17.47; O125 1.48 11.09 16.45; H126 0.49 12.83 17.08; H127 -0.01 11.29 17.83; H128 1.52 12.05 18.31; C129 5.69 12.24 17.27; O130 4.28 12.11 17.33; H131 6.00 13.08 16.63; H132 6.18 11.33 16.90; H133 6.05 12.43 18.28", "the path's end": "Si74 1.32 10.57 12.41; Si81 5.09 12.31 12.81; O98 1.65 11.22 13.88; H102 1.18 10.97 14.71; O105 4.82 11.66 14.25; H109 4.87 9.66 15.31; Sn113 3.43 11.86 15.66; C114 3.94 8.91 16.92; O115 3.97 9.66 15.68; H116 4.40 7.93 16.75; H117 2.89 8.80 17.19; H118 4.47 9.46 17.70; C119 3.85 14.76 15.52; O120 2.84 13.75 15.41; H121 4.54 14.73 14.67; H122 4.41 14.65 16.45; H123 3.35 15.73 15.52; C124 1.10 11.89 17.44; O125 1.73 11.13 16.41; H126 0.71 12.84 17.07; H127 0.27 11.29 17.83; H128 1.79 12.09 18.27; C129 5.95 12.06 17.18; O130 4.53 12.07 17.29; H131 6.32 12.81 16.47; H132 6.34 11.08 16.87; H133 6.36 12.29 18.17"}, "run_times": ["search for the step's paths with the learned potential PET-MAD and D3(BJ) (133 atoms): 7,714 s on 16 vCPUs (AMD EPYC).", "first guesses at the step's saddles with the learned potential PET-MAD and D3(BJ) (133 atoms): 654 s on 16 vCPUs (AMD EPYC).", "searches for saddles and their ends with a learned potential, and not DFT, 3 runs (133 atoms): 46 to 265 s each on one shared H100.", "relaxations with a learned potential, and not DFT, 2 runs (127 to 133 atoms): 53 s each on one shared H100.", "checks of the proposed structures with the learned potential PET-MAD and D3(BJ), 2 runs (133 atoms): 75 to 330 s each on 8 vCPUs (AMD EPYC, Intel Xeon).", "search for the lowest product with the learned potential PET-MAD and D3(BJ) (133 atoms): 1,015 s on 16 vCPUs (AMD EPYC).", "single points of a molecule or a capped cluster in HSE06-D3(BJ), ωB97M-V, r²SCAN+rVV10, in a triple-zeta basis, in PySCF, 3 runs (6 to 21 atoms): 28 to 188 s each on 8 vCPUs (AMD EPYC).", "single points of a molecule or a capped cluster in HSE06-D3(BJ), ωB97M-V, r²SCAN+rVV10, in a triple-zeta basis, in PySCF, 4 runs (27 to 33 atoms): 248 to 376 s each on 16 vCPUs (AMD EPYC, Intel Xeon)."]}